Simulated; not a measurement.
{"formula": "InAlF6", "space_group": "C2/m", "property": "band gap under pressure", "method": {"name": "r²SCAN+rVV10, from cells of slightly less and more volume with the shape and atoms relaxed, at 0 K", "program": "dft", "known_error": "In our tests of r²SCAN on nine mostly stiff crystals without moments, the gap's dE/d ln V was on average 1.0 eV from the measured one and its dE/dP 7 meV per GPa, though a soft crystal's error per GPa can be many times that."}, "notes": ["Its molecules, chains or layers are only weakly bound to one another, so the modulus, and any slope per GPa, is rough.", "The remaining notes are on the crystal's structure and ground state.", "The gap of a halide in r²SCAN+rVV10 is typically 25 to 35% too narrow, by our tests."], "caution": "Some of these results are doubtful; see the notes after them.", "structure": {"cell": {"a": 4.964, "b": 8.056, "c": 4.855, "beta": 103.02}, "sites": [["In", "2a", 0, 0, 0], ["Al", "2d", 0, 0.5, 0.5], ["F", "4i", 0.2487, 0, 0.7135], ["F", "8j", 0.2063, 0.3485, 0.7353]], "relaxed_in": "r²SCAN+rVV10", "starting_structure": "a calculated one from the Alexandria database"}, "values": {"gap_slope_with_pressure_meV_per_GPa": null, "gap_slope_with_log_volume_eV": null, "least_direct_gap_slope_with_log_volume_eV": null, "hydrostatic_bulk_modulus_GPa": 39.9}, "ground_state": {"method": "r²SCAN+rVV10", "program": "dft", "energy_above_hull_meV_per_atom": 80, "band_gap_eV": 5.84, "magnetic_order": "none"}, "notes_on_the_results": {"notes": ["With 2% less and more volume (steps of 0.02 in ln V), and the shape and atoms relaxed, the pressure changes by +0.89 and −0.71 GPa, which is a bulk modulus of 39.9 GPa. Each 1% of volume changes a by 0.05%, b by 0.79% and c by 0.18%, and the angles too.", "The r²SCAN+rVV10 gap changes by −5 meV when squeezed and by −9 meV when stretched. Those make no single slope. The squeezed side alone gives a dE/d ln V of 0.25 eV and the stretched side −0.47, and neither counts as a result.", "The least direct gap changes by −16 meV when squeezed and by +7 meV when stretched. Those make no single slope. The squeezed side alone gives a dE/d ln V of 0.80 eV and the stretched side 0.35, and neither counts as a result.", "The remaining notes are on the crystal's structure and ground state.", "Another structure of this formula, one from Alexandria in space group R-3, lies 77 meV per atom below the crystal."]}, "run_times": {"this_property": ["r²SCAN+rVV10 relaxation in a fixed cell, 9 runs (8 atoms, 432 k-points): from 10 s (3 steps) to 43 s (5 steps) on 16 vCPUs (Intel Xeon), summing to 2.7 min.", "r²SCAN+rVV10 single point with band energies, 3 runs (8 atoms, 96 k-points): from 7 s (bands at 79 k-points) to 7 s (bands at 80 k-points) on 4 vCPUs (Intel Xeon), summing to 21 s.", "Together these used 45 vCPU-minutes."]}}